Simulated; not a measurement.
{"formula": "CoSi", "space_group": "P2_13", "property": "Raman spectrum", "method": {"name": "harmonic modes at Γ, from force constants by perturbation theory in r²SCAN", "program": "The DFT code, with our own scripts for the modes and their symmetries", "known_error": "In our tests on 8 metals, half of 23 measured Raman lines were met within 2.1%, but three were 13 to 15% off."}, "notes": ["The lines' areas aren't calculated.", "The k-points can move a metal's low modes far: in our tests a denser mesh raised one by half in one metal, and made a large imaginary one real in another."], "caution": "Some of these results are doubtful; see the notes after them.", "values": {"lines_allowed_by_symmetry": 9, "strongest_line_cm-1": null, "strongest_line_percent_of_area": null, "strongest_line_efficiency_1e-9_per_cm_per_sr": null, "total_efficiency_1e-9_per_cm_per_sr": null, "lines": [{"frequency_cm-1": 204, "symmetry": "A", "kinetic_energy_and_motion": "Co 100%"}, {"frequency_cm-1": 224, "symmetry": "E", "kinetic_energy_and_motion": "Co 69%, Si 31%"}, {"frequency_cm-1": 239, "symmetry": "T", "kinetic_energy_and_motion": "Co 76%, Si 24%"}, {"frequency_cm-1": 261, "symmetry": "T", "kinetic_energy_and_motion": "Co 91%"}, {"frequency_cm-1": 327, "symmetry": "T", "kinetic_energy_and_motion": "Si 64%, Co 36%; stretches Co–Si"}, {"frequency_cm-1": 330, "symmetry": "E", "kinetic_energy_and_motion": "Si 69%, Co 31%; stretches Co–Si"}, {"frequency_cm-1": 367, "symmetry": "T", "kinetic_energy_and_motion": "Si 85%; stretches Co–Si"}, {"frequency_cm-1": 381, "symmetry": "A", "kinetic_energy_and_motion": "Si 100%; stretches Co–Si"}, {"frequency_cm-1": 441, "symmetry": "T", "kinetic_energy_and_motion": "Si 86%; stretches Co–Si"}], "optical_modes_by_where_symmetry_allows_them": {"Raman": "2A + 2E", "Raman and infrared": "5T"}}, "structure": {"cell": {"a": 4.383}, "sites": [["Co", "4a", 0.1043, 0.1043, 0.1043], ["Si", "4a", 0.4065, 0.4065, 0.4065]], "relaxed_in": "r²SCAN", "starting_structure": "a measured one from the Crystallography Open Database"}, "ground_state": {"method": "r²SCAN", "program": "dft", "energy_above_hull_meV_per_atom": 0, "magnetic_order": "none"}, "notes_on_the_results": {"notes": ["In r²SCAN the crystal has no gap, so any laser would be in resonance.", "A separate calculation of its harmonic spectrum, by frozen waves, found no imaginary mode at its own wavevectors.", "The remaining notes are on the crystal's structure and ground state.", "Learned potentials relaxed some other structures of this formula and put them higher, and DFT didn't calculate them, so one may still be lower."]}, "run_times": {"this_property": ["r²SCAN DFPT Γ-point phonons with their ground state (8 atoms, 1,024 k-points): 3.4 min on 16 vCPUs (AMD EPYC)."]}}